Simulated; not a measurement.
{"property": "core-level binding energies and their shifts (XPS)", "surface": "bare Mo(110)", "species": "TaCl5 (tantalum pentachloride), adsorbed whole. Its Ta is bonded to 2 Mo of the surface; 2 of its Cl are each bonded to 1 Mo of the surface; 2 of its Cl are each bonded to 2 Mo of the surface.", "structure_from": "r²SCAN+rVV10 in our DFT code relaxed it, after a search with a learned potential. It's the lowest structure found in which the adsorbate stays whole, but the search also met a lower product of a reaction. In that functional it lies at -4.44 eV from the clean slab and the free adsorbate.", "series": ["Core levels after adsorption of compounds of Ta on bare Mo(110), changing the ligands", "Core levels after adsorption of the compounds MCl5 on bare Mo(110), changing the central atom M", "Core levels after adsorption of TaCl5 on the close-packed faces of bare metals, changing the metal", "Core levels after adsorption of TaCl5 on the metals, nitrides and oxides that meet in selective deposition, changing the surface"], "slab": "The slab was cut from the bulk crystal, with 4 atomic layers. The lowest 2 are held at the bulk's places. Here its cell has 64 Mo, Ta and 5 Cl in all, on 1.12 nm², which makes 0.89 of the added species per nm².", "definition": "A binding energy is the energy that takes one electron out of that atom's core shell, with the other electrons relaxed and the nuclei held, as in the main line of an X-ray photoelectron spectrum (XPS). It counts from the Fermi level. For a shift from a gas, the clean face's work function is added. A shift is this line less the other, so that a positive one is a higher binding energy. Its initial-state part is the change in the depth of the shell's Kohn–Sham level without a hole, and its final-state part is the rest, which is negative where the hole is better screened. Satellites, multiplets and vibrations are left out.", "method": "Plane-wave PAW DFT in VASP 6.6.1, in r²SCAN, RPBE and PBEsol, all on that one structure, with a cutoff of 450 eV, real-space projectors, Gaussian smearing of 0.15 eV, a Γ-centred 3×3 mesh, and the Coulomb kernel cut off across the vacuum. The PAW files are Mo_sv, Ta_pv and Cl_GW. Each energy is the difference of two self-consistent total energies, with and without the hole (ΔSCF). The hole is spherical and has no spin, and the rest of the core is frozen. The runs have no spin. The electron goes to the Fermi level. Our own classical correction, for a charge and its mirror image with the calculated dipole, takes out the repulsion of the hole's periodic images. Charges are Bader's, from critic2, and count the hole's own. They're only a rough guide to a shift, since a hole makes its atom's basin swell, and the border between two atoms of one element moves easily. So a species' gain of Bader electrons overstates what the hole draws from the slab, most of all where its atom is bonded to the surface. A bond here is a distance within about 0.4 Å of the sum of two covalent radii.", "scale": "The calculation gives only differences, so each functional is made to match one measured line of each element, which no shift depends on: Ta 4f7/2 at 21.6 eV from the Fermi level in tantalum (as given by the X-Ray Data Booklet); Cl 2p3/2 at 207.39 eV in HCl gas (as given by Beach, 1985); Mo 3d5/2 at 227.9 eV from the Fermi level in molybdenum (as given by the X-Ray Data Booklet).", "known_errors": "Our lab check was on faces of metals, clean and with atoms or small molecules. r²SCAN missed 19 measured shifts of the substrate's own top atoms by 0.07 eV on average, or 20% of their mean size (RPBE by 0.06 eV and PBEsol by 0.06 eV), and by 0.1 at most, and had the right sign in 15 of the 15 of 0.2 eV or more. It missed 34 binding energies by 0.20 eV on average, or 0.05% (RPBE by 0.26 eV and PBEsol by 0.27 eV), and by 0.7 at most. In a change of those from one species or surface to another it missed by 0.29 eV, or 23% of the changes' mean size. That met our own marks. It had no case like this one, with such a species on this sort of substrate, so these values' errors may be larger. A transition metal's own line in a compound is less sure: r²SCAN missed 6 measured shifts of Ti, Cr, Fe and Co between gases by 0.45 eV on average, or 18% (HSE06 by 0.30 eV). The scale of Ta is set in a metallic crystal, and carries over to other materials less well. On such scales r²SCAN's binding energies of gases were off from measurements by -0.1 to +0.1 eV for Sn, -1.2 to -0.3 eV for Ti, -1.1 to -0.3 eV for Cr, +0.3 to +0.4 eV for Fe and +0.2 to +0.9 eV for Co (at most 0.3%), and no other element was tested. A distance between such a line and another element's has that error too, and shifts between like compounds should be surer. On the molecules by which we chose the PAW files, r²SCAN's shifts differed on average from those of all-electron PySCF, whose whole core relaxes, by 0.19 eV for Ta (6%; 3 molecules; 0.07 eV in the final-state part alone), 0.09 eV for Cl (3%; 7 molecules; 0.03 eV in the final-state part alone) and 0.17 eV for Mo (3%; 4 molecules; 0.04 eV in the final-state part alone). In tests on Al, Cu or Ru, a line moved by 0.02 eV on average and 0.07 at most with the holes twice as far apart, at the same coverage (6 holes, in PBEsol); by 0.01 eV on average and 0.02 at most with a finer k-mesh (6 holes, in PBEsol); by 0.04 eV on average and 0.14 at most with a cutoff of 600 eV and exact projectors (6 holes, in r²SCAN). At the top of a tall species the holes' distance moved one by 0.11 eV. No thicker slab of a metal was tested. No shift of a surface species from a free molecule was checked against measurements, and such a one also has the error of the face's vacuum level. The lines are for this coverage, and include the field of the species in the other cells. In three PBEsol tests outside metals, a quarter of the coverage moved a line by 0.14 to 0.37 eV, or 14 to 27% of the species' change to the vacuum level. A line also depends on its structure: bonds 0.02 Å shorter moved one molecule's Hf 4f by 0.22 eV.", "substrate": {"about": "Its own lines are of a hole in a supercell of 64 atoms of the bulk crystal, at the slab's calculated lattice. The scales' crystals have lattices of their own, so even a pure metal's line can differ a little from the one that sets its scale.", "binding_energy_eV": {"Mo 3d5/2": {"r²SCAN": 227.9, "RPBE": 227.9, "PBEsol": 227.9}}, "clean_face's_work_function_eV": {"r²SCAN": 4.63, "RPBE": 4.45, "PBEsol": 4.74}, "work_function_with_the_species_in_r²SCAN_eV": 5.36}, "lines": [{"line": "Ta 4f7/2", "atom": "Ta1", "which_is": "Ta in TaCl5, bonded to 5 Cl, and to 2 Mo of the surface", "atoms_like_it_with_itself": 1, "bond_lengths_ang": {"Cl": [2.39, 2.49, 2.49, 2.53, 2.53], "surface Mo": [2.68, 2.68]}, "height_over_the_clean_face's_outermost_heavy_atom_ang": 2.3, "binding_energy_eV": {"r²SCAN": 23.66, "RPBE": 23.51, "PBEsol": 23.47}, "shifts": [{"from": "free TaCl5's Ta bonded to 5 Cl", "eV": {"r²SCAN": -5.55, "RPBE": -5.34, "PBEsol": -5.04}, "initial-state_part_in_r²SCAN_eV": -2.14, "final-state_part_in_r²SCAN_eV": -3.41}], "in_r²SCAN": {"bader_charge_without_and_with_the_hole_e": [1.72, 1.19], "species'_gain_of_bader_electrons_with_the_hole": 1.33, "correction_for_the_hole's_images_already_included_eV": 0.0}}, {"line": "Cl 2p3/2", "atom": "Cl2", "which_is": "Cl in TaCl5, bonded to Ta, and to 2 Mo of the surface", "atoms_like_it_with_itself": 2, "bond_lengths_ang": {"Ta": [2.53], "surface Mo": [2.56, 2.75]}, "height_over_the_clean_face's_outermost_heavy_atom_ang": 2.3, "binding_energy_eV": {"r²SCAN": 199.16, "RPBE": 199.19, "PBEsol": 199.23}, "shifts": [{"from": "free TaCl5's Cl bonded to Ta (the mean of 5 such atoms, at 205.97 eV in r²SCAN, which lie from 205.54 to 206.26)", "eV": {"r²SCAN": -2.17, "RPBE": -2.22, "PBEsol": -2.0}, "initial-state_part_in_r²SCAN_eV": 0.38, "final-state_part_in_r²SCAN_eV": -2.55}], "in_r²SCAN": {"bader_charge_without_and_with_the_hole_e": [-0.63, -0.09], "species'_gain_of_bader_electrons_with_the_hole": 0.64, "correction_for_the_hole's_images_already_included_eV": 0.0}}, {"line": "Cl 2p3/2", "atom": "Cl3", "which_is": "Cl in TaCl5, bonded to Ta, and to Mo of the surface", "atoms_like_it_with_itself": 2, "bond_lengths_ang": {"Ta": [2.49], "surface Mo": [2.46]}, "height_over_the_clean_face's_outermost_heavy_atom_ang": 2.6, "binding_energy_eV": {"r²SCAN": 198.89, "RPBE": 198.91, "PBEsol": 198.93}, "shifts": [{"from": "free TaCl5's Cl bonded to Ta (the mean of 5 such atoms, at 205.97 eV in r²SCAN, which lie from 205.54 to 206.26)", "eV": {"r²SCAN": -2.45, "RPBE": -2.5, "PBEsol": -2.29}, "initial-state_part_in_r²SCAN_eV": 0.03, "final-state_part_in_r²SCAN_eV": -2.48}], "in_r²SCAN": {"bader_charge_without_and_with_the_hole_e": [-0.61, -0.06], "species'_gain_of_bader_electrons_with_the_hole": 0.68, "correction_for_the_hole's_images_already_included_eV": -0.01}}, {"line": "Cl 2p3/2", "atom": "Cl4", "which_is": "Cl in TaCl5, bonded to Ta", "atoms_like_it_with_itself": 1, "bond_lengths_ang": {"Ta": [2.39]}, "height_over_the_clean_face's_outermost_heavy_atom_ang": 4.7, "doubt": "The hole draws much of an electron from the slab, although it lies over 4 Å above the surface. That state may be weak in a spectrum, whose main line would then lie higher.", "binding_energy_eV": {"r²SCAN": 197.43, "RPBE": 197.54, "PBEsol": 197.56}, "shifts": [{"from": "free TaCl5's Cl bonded to Ta (the mean of 5 such atoms, at 205.97 eV in r²SCAN, which lie from 205.54 to 206.26)", "eV": {"r²SCAN": -3.9, "RPBE": -3.87, "PBEsol": -3.67}, "initial-state_part_in_r²SCAN_eV": -1.96, "final-state_part_in_r²SCAN_eV": -1.94}], "in_r²SCAN": {"bader_charge_without_and_with_the_hole_e": [-0.6, 0.01], "species'_gain_of_bader_electrons_with_the_hole": 0.86, "correction_for_the_hole's_images_already_included_eV": -0.12}}, {"line": "Mo 3d5/2", "atom": "Mo5", "which_is": "surface Mo bonded to 10 Mo, and to Cl and Ta of the species", "atoms_like_it_with_itself": 2, "bond_lengths_ang": {"Mo": "2.62 to 3.20", "species Cl": [2.56], "species Ta": [2.68]}, "height_over_the_clean_face's_outermost_heavy_atom_ang": 0.0, "binding_energy_eV": {"r²SCAN": 227.52, "RPBE": 227.53, "PBEsol": 227.54}, "shifts": [{"from": "the substrate's own line", "eV": {"r²SCAN": -0.37, "RPBE": -0.36, "PBEsol": -0.36}, "initial-state_part_in_r²SCAN_eV": -0.33, "final-state_part_in_r²SCAN_eV": -0.04}], "in_r²SCAN": {"bader_charge_without_and_with_the_hole_e": [0.04, -0.42], "correction_for_the_hole's_images_already_included_eV": 0.0}}, {"line": "Mo 3d5/2", "atom": "Mo6", "which_is": "surface Mo bonded to 10 Mo, and to Cl of the species", "atoms_like_it_with_itself": 4, "bond_lengths_ang": {"Mo": "2.64 to 3.19", "species Cl": [2.75]}, "height_over_the_clean_face's_outermost_heavy_atom_ang": 0.1, "binding_energy_eV": {"r²SCAN": 227.75, "RPBE": 227.73, "PBEsol": 227.74}, "shifts": [{"from": "the substrate's own line", "eV": {"r²SCAN": -0.15, "RPBE": -0.16, "PBEsol": -0.15}, "initial-state_part_in_r²SCAN_eV": -0.01, "final-state_part_in_r²SCAN_eV": -0.14}], "in_r²SCAN": {"bader_charge_without_and_with_the_hole_e": [0.06, -0.35], "range_of_the_like_atoms'_initial-state_shifts_from_this_one_eV": [0.0, 0.16], "correction_for_the_hole's_images_already_included_eV": 0.0}}], "agreement_of_the_functionals": {"shifts_whose_sign_they_agree_on": 6, "shifts_whose_sign_they_disagree_on": 0, "their_mean_span": "0.20 eV, or 8% of the shifts' mean size"}, "clean_face's_top_atoms'_binding_energies_in_r²SCAN_eV": ["Mo bonded to 10 Mo, 0.0 Å deep: 227.71", "Mo bonded to 14 Mo, 2.1 Å deep: 228.03"], "structure": {"about": "In Å, with z along the outward normal. The atoms with lines are numbered, and the rest of the species and the slab's nearest atoms follow.", "cell_ang": [[10.891, 0.0, 0.0], [-3.63, 10.268, 0.0], [0.0, 0.0, 22.0]], "atoms": ["Ta1 0.00 0.00 0.00", "Cl2 -0.88 2.37 0.03", "Cl3 -2.32 -0.86 0.29", "Cl4 0.00 0.00 2.39", "Mo5 0.42 -1.36 -2.27", "Mo6 -1.41 3.88 -2.20", "Cl 0.88 -2.37 0.03", "Cl 2.32 0.85 0.29", "Mo 2.23 1.27 -2.13", "Mo -2.23 -1.27 -2.14", "Mo -0.42 1.36 -2.27", "Mo -0.46 -2.58 -4.42", "Mo 1.42 -3.88 -2.20", "Mo -4.09 3.85 -2.27", "Mo -2.27 2.57 -4.40", "Mo -0.47 5.15 -4.40", "Mo 1.35 0.03 -4.41", "Mo 1.40 3.87 -2.32", "Mo 3.22 -1.30 -2.30", "Mo 2.27 -2.57 -4.40", "Mo -1.35 -0.02 -4.41", "Mo -3.16 5.12 -4.40", "Mo -1.39 -3.87 -2.32", "Mo -3.22 1.30 -2.30", "Mo 0.46 6.42 -2.27", "Mo 0.47 2.58 -4.42"]}, "run_times": ["the ground state of a slab in VASP, in PBEsol and then RPBE and then r²SCAN (70 atoms): 1,933 s on 16 vCPUs (AMD EPYC).", "a core hole of a slab in VASP, in PBEsol and then RPBE and then r²SCAN, 6 runs (70 atoms): 2,861 to 4,174 s each on 16 vCPUs (AMD EPYC, Intel Xeon)."]}